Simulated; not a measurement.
{"formula": "RbU(PO4)2", "space_group": "P-3m1", "property": "refractive index and optical absorption", "method": {"name": "r²SCAN+U by independent particles, moved to HSE06's gap, without excitons, local fields, phonons or spin–orbit coupling", "program": "dft", "known_error": "We have no test on magnets, and in our tests on 54 other crystals with direct gaps over 1.2 eV, it missed the refractive index measured below the gap by 3% on average."}, "notes": ["In a magnet one shift for all transitions is crude, and those within an ion's own shell, which colour many such crystals, are missing. With uranium, spin–orbit coupling could lower the edge by anything from almost nothing to about 1.2 eV, and no value from this spectrum is corrected for that. If p, d or f levels of uranium form a band edge, spin–orbit coupling mixes them, which can brighten a weak or forbidden transition, though not one that parity forbids, and can shrink the spread between polarisations. r²SCAN+U misplaces the f levels of uranium, so the transitions from or to them are unreliable.", "Spin–orbit coupling, which is left out, splits a partly filled f shell, and may change the gap and this spectrum markedly.", "The onsets share the error of HSE06's gap. We have no test on such magnets, and in our tests on four magnetic dioxides of actinides HSE06 missed the measured gap by 0.3 eV on average.", "The remaining notes are on the crystal's structure and ground state.", "The ground state's moments on uranium are the spins alone, without the orbital moments that spin–orbit coupling brings. The real moments on uranium, and their order, may be quite different, or they may vanish.", "In our tests on UO₂, CeO₂ and CeF₃, the gap in r²SCAN+U was about 1 to 3 eV too narrow (against the measured gaps in Chen and Kaltsoyannis, J. Phys. Chem. C 126, 11426, 2022; Lukens et al., Chemical Science, 2023; and Itoh et al., Journal of Luminescence, 2009).", "With spin–orbit coupling a gap in r²SCAN+U is usually too narrow, so it needn't be nearer the real one than the gap without.", "r²SCAN+U can choose the wrong magnetic order, or give one to a crystal that really has none."], "caution": "The crystal's structure or ground state is in some doubt; see the notes after the results.", "structure": {"cell": {"a": 5.452, "c": 8.292}, "sites": [["Rb", "1a", 0, 0, 0], ["U", "1b", 0, 0, 0.5], ["P", "2d", "1/3", "2/3", 0.271], ["O", "2d", "1/3", "2/3", 0.0931], ["O", "6i", 0.1813, 0.8187, 0.3455]], "relaxed_in": "r²SCAN+U (U = 1 eV on uranium)", "starting_structure": "a calculated one from the Alexandria database"}, "values": {"refractive_index_at_long_wavelengths": 1.67, "electronic_permittivity": 2.8, "refractive_index_at_589_nm": 1.71, "refractive_index_at_589_nm_by_polarisation": {"across c": 1.7, "along c": 1.73}, "birefringence_at_long_wavelengths": 0.026, "birefringence_at_589_nm": 0.026, "abbe_number": 24, "onset_of_direct_absorption_at_1_per_μm_eV": 4.18, "onset_above_band_gap_eV": 0.24, "onset_of_direct_absorption_at_10_per_μm_eV": 4.37, "direct_absorption_at_589_nm_per_μm": 0, "efficiency_of_an_ideal_solar_cell_0.5_μm_thick_by_direct_absorption_percent": 0.0}, "ground_state": {"method": "r²SCAN+U", "program": "dft", "energy_above_hull_meV_per_atom": 11, "magnetic_order": "ferromagnetic", "kind_of_order_is_decided_in_this_method": false}, "notes_on_the_results": {"notes": ["Every transition is moved up by 1.40 eV, which makes the least direct gap 4.03 eV, as in HSE06. The band gap in HSE06 is 3.94 eV, and without phonons nothing is absorbed between the two.", "The transition across r²SCAN+U's least direct gap, at L, is forbidden or nearly so: its Kane energy 2|p|²/m is under 0.01 eV. No transition at that point up to 3.0 eV higher has a mean Kane energy of 1 eV.", "Some polarisation reaches 1 per μm at 4.18 eV, and at 4.31 eV all of them do, a spread of 0.14 eV. By axis, it is first reached at 4.18 eV across c and 4.31 eV along c.", "Up to 11 eV, the mean ε₂, smoothed by 0.1 eV, has 5 peaks, of which the lowest in energy and the most prominent are 2.7 at 4.7 eV, 1.4 at 5.7 eV, 1.4 at 6.6 eV and 1.3 at 7.2 eV.", "The remaining notes are on the crystal's structure and ground state.", "The magnetic order is undecided, since the lowest states are too close to rank with confidence.", "The gap depends on the order: in r²SCAN+U and on the same k-points, another state, with opposed spins and no net moment, has a gap that is 0.06 eV wider."]}, "run_times": {"this_property": ["HSE06 single point with band energies, 2 runs (12 atoms, 36 k-points, bands at 3 k-points, spin-polarised): 67 s to 2.4 min each on 16 vCPUs (Intel Xeon).", "PBEsol+U single point, 2 runs (12 atoms, 18 k-points, spin-polarised): 9 to 10 s each on 4 vCPUs (Intel Xeon).", "PBEsol+U search for the lowest filling of the orbitals (12 atoms, 18 k-points, spin-polarised, light settings): 95 s on 4 vCPUs (Intel Xeon).", "r²SCAN+U single point with independent-particle optics, 2 runs (12 atoms, 240 k-points, spin-polarised): 67 s (1 k-point for the optics, 34 empty bands) and 16 min (55 empty bands, k·p interpolation between the k-points) on 4 vCPUs (Intel Xeon).", "Together these used 2.2 vCPU-hours."]}}